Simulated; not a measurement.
{"formula": "RbCuMnTe2", "space_group": "I-4m2", "property": "relaxed structure and formation energy", "method": {"name": "r²SCAN+rVV10", "program": "dft"}, "notes": ["A learned potential took the relaxation's first steps, and DFT finished it. No distortion of lower symmetry was looked for, except any that an order of spins or orbitals brings, so the crystal may be unstable against one.", "The values with spin–orbit coupling rest on a further run, with no atom moved and the spins started along c. All the others leave it out.", "The hull is built from a list of measured and predicted phases of these elements, in the same method. Most of those were relaxed by a learned potential and then loosely by DFT, which in a few left the potential's cell as it was.", "In our tests the cohesive energies of 22 transition metals missed by 0.4 eV per atom on average, and a compound carries its elements' errors in proportion.", "The formation energy is relative to bcc Rb, fcc Cu, antiferromagnetic δ-Mn (lower in r²SCAN+rVV10 than its usual form) and trigonal Te.", "Our list of phases has no other structure of this formula, so none was compared.", "Its gap is called direct or indirect in the zone of the magnetic cell, which is twice as large as the crystal's primitive cell and folds its bands.", "Without a U, the gap in r²SCAN+rVV10 of a compound with moments on an open d shell can be several times too narrow.", "r²SCAN+rVV10 can choose the wrong magnetic order, or give one to a crystal that really has none."], "structure": {"cell": {"a": 4.301, "c": 15.149}, "sites": [["Rb", "2a", 0, 0, 0], ["Cu", "2c", 0, 0.5, 0.25], ["Mn", "2d", 0, 0.5, 0.75], ["Te", "4e", 0, 0, 0.3567]], "relaxed_in": "r²SCAN+rVV10", "before_relaxation": {"source": "a calculated one, made by putting other elements into a structure from the Materials Project or the Crystallography Open Database and relaxing it with the learned potential PET-OMat", "space_group": "I-4m2", "cell": {"a": 4.38, "c": 15.566}, "sites": [["Rb", "2a", 0, 0, 0], ["Cu", "2c", 0, 0.5, 0.25], ["Mn", "2d", 0, 0.5, 0.75], ["Te", "4e", 0, 0, 0.3542]]}}, "values": {"formation_energy_eV_per_atom": -0.726, "energy_above_hull_meV_per_atom": 0, "cohesive_energy_eV_per_atom": 3.41, "band_gap_eV": 1.61, "gap_is_direct": false, "least_direct_gap_eV": 1.79, "density_g_per_cm3": 5.44, "volume_Å3_per_atom": 28.02, "magnetic_order": "antiferromagnetic", "kind_of_order_is_decided_in_this_method": true, "net_moment_μB_per_formula_unit": 0.0, "formation_energy_with_spin_orbit_eV_per_atom": -0.718, "band_gap_with_spin_orbit_eV": 1.59, "dimensions_of_bonding": 3, "is_polar": false, "nearest_neighbours_Å": {"Cu–Te": 2.69, "Mn–Te": 2.69, "Rb–Te": 3.74}, "neighbours": {"Rb": "8 Te at 3.74 Å [RbTe₈ cube]", "Cu": "4 Te at 2.69 Å and 4 Mn at 3.04 Å [CuTe₄ tetrahedron]", "Mn": "4 Te at 2.69 Å and 4 Cu at 3.04 Å [MnTe₄ tetrahedron]", "Te": "2 Cu at 2.69 Å, 2 Mn at 2.69 Å and 4 Rb at 3.74 Å"}, "lowest_mixture_of_other_formulas": [{"formula": "Rb2Mn3Te4", "space_group": "Ibam", "share_of_atoms": 0.6, "formation_energy_eV_per_atom": -0.913, "structure_is_from": "the Materials Project"}, {"formula": "RbCu2Te2", "space_group": "I4/mmm", "share_of_atoms": 0.333, "formation_energy_eV_per_atom": -0.502, "structure_is_from": "OQMD"}, {"formula": "Cu", "share_of_atoms": 0.067}], "energy_above_that_mixture_meV_per_atom": -11}, "notes_on_the_results": {"notes": ["Through its 4 Te, Cu shares edges with 4 Mn, and corners with 4 Cu (Cu–Te–Cu 106°). Through its 4 Te, Mn shares edges with 4 Cu, and corners with 4 Mn (Mn–Te–Mn 106°). That count leaves out Rb.", "The relaxed crystal is itself among the listed phases, one built by analogy with a form of RbCuMnS₂."], "on_the_method": {"known_error": "On compounds with a large volume per atom in our tests, it missed measured formation enthalpies by 0.06 eV per atom and volumes by 1.7% on average. Its competing phases and elements may have used any of our builds. Put on one zero, their energies agreed within 0.13 meV per atom in nine of ten, but about one magnetic run in fifty ended in another state."}}, "run_times": {"relaxation_and_ground_state": ["r²SCAN+rVV10 single point, 7 runs (spin-polarised): from 7 s (5 atoms, 64 k-points) to 57 s (10 atoms, 144 k-points) on 4 vCPUs (Intel Xeon), summing to 2.7 min.", "r²SCAN+rVV10 single point (10 atoms, 64 k-points, spin-polarised, light settings): 7 s on 16 vCPUs (Intel Xeon).", "r²SCAN+rVV10 relaxation, 2 runs (spin-polarised): 14 s (5 atoms, 147 k-points, 5 steps) and 27 s (10 atoms, 36 k-points, 6 steps) on 4 vCPUs.", "r²SCAN+rVV10 single point with band energies, 7 runs (10 atoms, spin-polarised): from 24 s (24 k-points, bands at 12 k-points) to 1.9 min (144 k-points, bands at 63 k-points) on 4 vCPUs (Intel Xeon), summing to 7.9 min.", "r²SCAN+rVV10+SOC single point with band energies (10 atoms, 24 k-points, bands at 12 k-points): 39 s on 4 vCPUs (Intel Xeon Platinum 8488C).", "Together these used 50 vCPU-minutes."]}}